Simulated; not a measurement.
{"formula": "BaAu2SnSeS3", "space_group": "P1", "property": "phonon spectrum", "method": {"name": "harmonic phonons by finite displacements in r²SCAN+rVV10", "program": "The DFT code for the forces and phonopy 4.13 for the dynamical matrices, with our own scripts for the force constants, their interpolation and the sums", "known_error": "In our tests of r²SCAN on insulators without moments, the highest optical frequency at Γ, without any longitudinal shift, was typically 1.3% from the measured one (91 crystals) and the entropy at 298 K 1.2% (62), with nine in ten within about 6 and 4%, but one soft polar mode was 30% too low. Those tests had phonopy's usual interpolation, and not this one, which hasn't been tested against measurement. It's least sure for the softest sound waves, which it can make too stiff or too soft, and so for the displacements, above all in layers, chains or molecules."}, "notes": ["The force constants are from frozen waves at 8 distinct wavevectors, on a superlattice that is at least 13 Å across.", "The LO–TO splitting is from Born charges and ε∞ found by perturbation theory with r²SCAN.", "The optical frequencies at Γ are without the shift of the longitudinal modes.", "The sums over the modes are given whether or not the crystal survives to each temperature, and leave out anharmonicity and thermal expansion.", "An instability between the calculated wavevectors could be missed, as could a weak one to a uniform strain.", "The Debye temperature is that of a Debye spectrum with the same mean frequency, and can lie far from the usual one, which rests on the sound waves.", "Wavevectors q are in the reciprocal axes of the conventional cell.", "The values leave out spin–orbit coupling."], "caution": "The crystal's structure or ground state is in some doubt; see the notes after the results.", "structure": {"cell": {"a": 6.552, "b": 6.53, "c": 6.57, "alpha": 119.42, "beta": 102.71, "gamma": 105.9}, "sites": [["Ba", "1a", 0, 0, 0], ["Au", "1a", 0.3228, 0.504, 0.8239], ["Au", "1a", 0.6934, 0.4989, 0.1655], ["Sn", "1a", 0.5023, 0.0072, 0.497], ["Se", "1a", 0.5038, 0.6004, 0.4594], ["S", "1a", 0.1531, 0.0456, 0.5383], ["S", "1a", 0.496, 0.9617, 0.1053], ["S", "1a", 0.8568, 0.3851, 0.8709]], "relaxed_in": "r²SCAN+rVV10", "starting_structure": "a calculated one from the Open Quantum Materials Database"}, "values": {"has_imaginary_modes": false, "highest_frequency_cm-1": 348, "optical_frequencies_at_gamma_cm-1": [36, 39, 53, 62, 64, 70, 79, 97, 109, 116, 143, 159, 176, 207, 223, 298, 307, 312, 324, 333, 337], "highest_longitudinal_frequency_at_gamma_cm-1": 348, "frequencies_at_zone_boundary_cm-1": {"q = (1/2, 0, 1/2)": [14, 28, 41, 46, 46, 54, 60, 63, 64, 72, 95, 106, 119, 156, 159, 175, 209, 226, 298, 312, 314, 326, 335, 340], "q = (0, 1/2, 0)": [20, 30, 39, 47, 47, 58, 62, 65, 66, 74, 95, 105, 119, 150, 163, 170, 208, 228, 302, 313, 315, 322, 337, 338], "q = (1/2, 0, 0)": [26, 28, 43, 44, 48, 52, 63, 68, 79, 87, 89, 109, 114, 145, 161, 181, 207, 223, 297, 310, 317, 328, 330, 342], "q = (1/2, 1/2, 1/2)": [26, 36, 43, 47, 52, 57, 61, 68, 78, 79, 108, 110, 115, 141, 161, 182, 206, 227, 295, 313, 319, 326, 332, 341], "q = (0, 1/2, 1/2)": [27, 30, 40, 42, 47, 50, 63, 69, 78, 85, 88, 110, 120, 144, 162, 181, 207, 228, 300, 309, 317, 322, 333, 339], "q = (1/2, 1/2, 0)": [28, 37, 43, 46, 50, 51, 57, 66, 70, 78, 84, 97, 125, 153, 159, 179, 208, 229, 299, 313, 316, 323, 334, 341], "q = (0, 0, 1/2)": [30, 38, 43, 47, 50, 54, 57, 64, 69, 81, 84, 97, 117, 155, 161, 175, 209, 225, 302, 308, 318, 324, 337, 339]}, "dispersion_cm-1": {"(ζ, 0, 0)": {"ζ = 0": [0, 0, 0, 36, 43, 53, 64, 64, 71, 79, 98, 109, 121, 146, 159, 185, 207, 223, 298, 309, 319, 324, 333, 343], "ζ = 1/8*": [10, 12, 19, 37, 44, 53, 64, 65, 70, 79, 97, 109, 120, 146, 159, 185, 207, 223, 298, 309, 319, 324, 333, 343], "ζ = 1/4*": [18, 22, 33, 41, 47, 52, 63, 68, 72, 79, 95, 109, 118, 145, 160, 183, 207, 223, 297, 309, 319, 325, 332, 342], "ζ = 3/8*": [23, 27, 41, 43, 47, 52, 63, 68, 78, 81, 93, 109, 115, 145, 161, 182, 207, 223, 297, 310, 318, 327, 331, 342], "ζ = 1/2": [26, 28, 43, 44, 48, 52, 63, 68, 79, 87, 89, 109, 114, 145, 161, 181, 207, 223, 297, 310, 317, 328, 330, 342]}, "(0, ζ, 0)": {"ζ = 0": [0, 0, 0, 36, 44, 53, 62, 64, 70, 79, 97, 110, 122, 143, 161, 176, 207, 228, 298, 312, 319, 324, 336, 339], "ζ = 1/8*": [11, 12, 26, 37, 47, 53, 59, 65, 69, 79, 98, 108, 122, 144, 161, 176, 207, 228, 299, 312, 319, 322, 336, 339], "ζ = 1/4*": [21, 22, 37, 46, 50, 53, 56, 64, 67, 77, 97, 104, 121, 146, 162, 174, 208, 228, 300, 312, 318, 322, 336, 339], "ζ = 3/8*": [23, 28, 39, 45, 50, 57, 59, 64, 66, 74, 96, 104, 119, 148, 162, 171, 208, 228, 302, 313, 316, 322, 336, 338], "ζ = 1/2": [20, 30, 39, 47, 47, 58, 62, 65, 66, 74, 95, 105, 119, 150, 163, 170, 208, 228, 302, 313, 315, 322, 337, 338]}, "(0, 0, ζ)": {"ζ = 0": [0, 0, 0, 38, 39, 53, 63, 65, 70, 79, 98, 109, 120, 145, 159, 182, 208, 224, 299, 310, 315, 324, 336, 348], "ζ = 1/8*": [13, 14, 23, 40, 42, 53, 61, 65, 69, 79, 96, 107, 120, 146, 159, 181, 208, 224, 298, 311, 315, 323, 336, 346], "ζ = 1/4*": [23, 26, 40, 44, 48, 52, 57, 65, 67, 77, 92, 103, 118, 149, 160, 179, 208, 224, 299, 312, 317, 323, 336, 343], "ζ = 3/8*": [29, 34, 43, 48, 50, 52, 57, 64, 69, 76, 87, 100, 117, 153, 161, 176, 209, 224, 301, 310, 318, 323, 336, 340], "ζ = 1/2": [30, 38, 43, 47, 50, 54, 57, 64, 69, 81, 84, 97, 117, 155, 161, 175, 209, 225, 302, 308, 318, 324, 337, 339]}}, "density_of_states": {"bin_width_cm-1": 20, "percent_of_modes": [1, 9, 18, 13, 5, 7, 1, 5, 6, 1, 4, 4, 0, 0, 3, 9, 10, 2]}, "mean_frequency_cm-1": 153, "mean_frequency_by_element_cm-1": {"Ba": 66, "Au": 74, "Sn": 141, "Se": 148, "S": 242}, "debye_temperature_of_the_mean_frequency_K": 294, "widest_gap_cm-1": 64, "branch_groups": [{"branches": 13, "range_cm-1": [0, 125], "kinetic_energy_percent": {"Au": 42, "Ba": 22, "Sn": 16, "Se": 12}}, {"branches": 2, "range_cm-1": [141, 163], "kinetic_energy_percent": {"S": 88}}, {"branches": 1, "range_cm-1": [170, 197], "kinetic_energy_percent": {"S": 89}}, {"branches": 1, "range_cm-1": [206, 209], "kinetic_energy_percent": {"Se": 76, "Au": 19}}, {"branches": 1, "range_cm-1": [223, 231], "kinetic_energy_percent": {"Se": 61, "Sn": 31}}, {"branches": 6, "range_cm-1": [295, 348], "kinetic_energy_percent": {"S": 86}}], "zero_point_energy_meV_per_atom": 28.5, "vibrational_free_energy_meV_per_atom": {"50 K": 27, "100 K": 20, "200 K": -7, "298 K": -44, "600 K": -201, "1000 K": -469}, "vibrational_entropy_J_per_K_mol_atoms": {"50 K": 8.7, "100 K": 18.3, "200 K": 31.8, "298 K": 40.9, "600 K": 57.7, "1000 K": 70.3}, "isochoric_heat_capacity_J_per_K_mol_atoms": {"50 K": 11.0, "100 K": 16.8, "200 K": 21.8, "298 K": 23.4, "600 K": 24.5, "1000 K": 24.8}, "isochoric_specific_heat_at_298_K_J_per_g_K": 0.227, "mean_on_site_force_constant_N_per_m": {"Ba": 44, "Au": 114, "Sn": 212, "Se": 125, "S": 128}, "rms_displacement_along_one_axis_at_298_K_Å": {"Ba": 0.151, "Au": 0.137, "Sn": 0.121, "Se": 0.133, "S": 0.134}, "rms_displacement_along_one_axis_at_0_K_Å": {"Ba": 0.048, "Au": 0.041, "Sn": 0.041, "Se": 0.047, "S": 0.056}, "rms_displacement_by_axis_at_298_K_Å": {"Ba": {"a": 0.153, "b": 0.146, "c": 0.156}, "Au": {"a": 0.137, "b": 0.138, "c": 0.138}, "Sn": {"a": 0.121, "b": 0.122, "c": 0.124}, "Se": {"a": 0.156, "b": 0.121, "c": 0.12}, "S": {"a": 0.128, "b": 0.138, "c": 0.142}}}, "ground_state": {"method": "r²SCAN+rVV10", "program": "dft", "energy_above_hull_meV_per_atom": 32, "magnetic_order": "none"}, "notes_on_the_results": {"notes": ["For the interpolation, each force constant, apart from the dipoles' part, which is summed by Ewald's method, is shared among its pair's periodic images, with weights that fall as the seventh power of their distance, and the shares are then adjusted to meet Born and Huang's conditions of rotational invariance and zero stress. That leaves the modes at the superlattice's own wavevectors as they were calculated.", "The zone's boundary is listed only where a wave doubles the cell. The softest mode there has 33% of its kinetic energy on Au, 19% on Se, 18% on Sn, 15% on S and 14% on Ba.", "The dispersion's lines are in the reciprocal axes of the conventional cell, and run from Γ up to the wave that doubles the primitive cell. A point with * is interpolated, which is least sure for the lowest branches, and can make a real mode imaginary, or an imaginary one real. At ζ = 0 the longitudinal modes have their shift for that direction.", "The remaining notes are on the crystal's structure and ground state.", "At its size, the gap in r²SCAN+rVV10 is typically 20 to 40% too narrow, by our tests, and can be under half the real one."]}, "run_times": {"this_property": ["r²SCAN+rVV10 single point, 226 runs: from 15 s (8 atoms, 384 k-points) to 55 s (16 atoms, 192 k-points) on 16 vCPUs (AMD EPYC), summing to 2.1 h.", "r²SCAN DFPT permittivity and Born charges with their ground state (8 atoms, 5×5×5 k-mesh, further k-points of its own for the field's response): 49 s on 16 vCPUs (AMD EPYC).", "phonopy, phonon spectrum and thermal properties from given force constants (8 atoms): 2 s on 4 vCPUs (AMD EPYC).", "phonopy, phonon spectrum and thermal properties from given force constants (8 atoms): 19 s on 1 vCPU (Intel Xeon).", "phonopy, phonon density of states from given force constants (8 atoms): 7 s on 1 vCPU (Intel Xeon).", "phonopy, phonon dispersion from given force constants (8 atoms): 1 s on 1 vCPU (Intel Xeon).", "Together these used 34 vCPU-hours."]}}